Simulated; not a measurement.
{"formula": "GeI2", "space_group": "P6_3mc", "property": "lattice thermal conductivity", "of": {"temperature_K": 600}, "method": {"name": "the phonons' Boltzmann equation with three-phonon, four-phonon and isotope scattering, and wave-like tunnelling between branches, on forces from r²SCAN+rVV10", "program": "The DFT code, phono3py 4.13 and FourPhonon 1.3, with our own scripts for the force constants", "known_error": "In our tests near 300 K, some in PBEsol, crystals that were too anharmonic for this method or had imaginary modes came out at 0.3 to 4 times the measured value."}, "notes": ["An element's sites are numbered in the order in which the structure lists them.", "Wavevectors q are in the reciprocal axes of the conventional cell.", "The values leave out spin–orbit coupling.", "The remaining notes are on the crystal's structure and ground state.", "The gap of a halide in r²SCAN+rVV10 is typically 25 to 35% too narrow, by our tests.", "With spin–orbit coupling a gap in r²SCAN+rVV10 is usually too narrow, so it needn't be nearer the real one than the gap without."], "caution": "Some of these results are doubtful; see the notes after them.", "values": {"conductivity_W_per_m_K": null}, "structure": {"cell": {"a": 4.22, "c": 13.831}, "sites": [["Ge", "2b", "1/3", "2/3", 0], ["I", "2a", 0, 0, 0.1265], ["I", "2b", "1/3", "2/3", 0.3735]], "relaxed_in": "r²SCAN+rVV10", "starting_structure": "a calculated one from the Materials Cloud three-dimensional crystals database, as copied in the data set Massive Atomic Diversity"}, "ground_state": {"method": "r²SCAN+rVV10", "program": "dft", "energy_above_hull_meV_per_atom": 0, "magnetic_order": "none"}, "notes_on_the_results": {"notes": ["The conductivity isn't settled, since in displacements as large as thermal motion's at 600 K the cubic forces are 32.4% of the harmonic ones, and we trust force constants of the lattice at rest only up to 30%. The fitted force constants give no imaginary phonon.", "Its phonons' widths are on average 34.7% of their frequencies, counting none as over 100%, where we trust this perturbation theory only up to 8%. Without four-phonon scattering, whose calculated rates are unsure once they are so high, the mean width would be 20.0%. Much of the heat would pass by tunnelling between modes, which this method overestimates in a crystal of weakly bound layers, chains or molecules. The solution itself came to 0.59 W/(m K), as a mean over directions. That and the figures below may be far off, and count as no values. In our tests, crystals that were too anharmonic mostly came out at 0.4 to 0.9 times their measured conductivities, but CuI at 4 times. The force constants were fitted to the forces in 124 randomly displaced supercells, with Born charges found by perturbation theory with r²SCAN.", "By direction, the solution came to 0.76 W/(m K) in the plane of a and b, and 0.24 along c. The lowest isn't settled, since much of it is tunnelling between modes, which this method overestimates across weakly bound layers or chains.", "The heat capacity is 1.16 MJ/(m³ K). In displacements as large as classical thermal motion's, the cubic forces are 32% of the harmonic ones. The strongest bonds set that figure, which says little of a loosely held atom. Over all the modes, most of which carry little heat, the phonons' widths are on average 34.7% of their frequencies, and would be 20.0% without four-phonon scattering. Four-phonon collisions make 23% of the scattering of those that carry the heat.", "Half of the heat is carried by phonons below 32 cm⁻¹, and nine tenths below 104, in a spectrum that reaches 187. Half is carried by free paths of over 5.6 nm, in modes that hold 3.1% of the heat capacity. Half is carried by phonons that are faster than 1.5 km/s, and half by those that live longer than 3.5 ps. These medians follow whichever modes still carry the heat, so more scattering can raise them.", "By frequency, in steps of 20 cm⁻¹ from zero, the shares of the heat are 25, 43, 15, 4, 3, 4 and 5%, with 2% above 140. By branch, counted from the lowest at each wavevector, the first 6 carry 18, 17, 17, 10, 13 and 8%, and the other 12 together 17%.", "These are the 8 modes with the largest shares of the heat on this mesh of 1,805 wavevectors, each with its number of equivalent wavevectors, its frequency, speed and lifetime, and their joint share: branch 3 at q = (1/19, 0, 1/5), ×12, 16 cm⁻¹, 2.5 km/s, 9.7 ps, 3.0%; branch 3 at q = (1/19, 0, 0), ×6, 14 cm⁻¹, 2.8 km/s, 11 ps, 2.5%; branch 16 at q = (1/19, 0, 1/5), ×12, 126 cm⁻¹, 12 km/s, 0.42 ps, 2.0%; branch 2 at q = (1/19, 0, 1/5), ×12, 10 cm⁻¹, 1.5 km/s, 14 ps, 1.6%; branch 1 at q = (1/19, 0, 1/5), ×12, 10 cm⁻¹, 1.4 km/s, 14 ps, 1.5%; branch 1 at q = (1/19, 0, 0), ×6, 6 cm⁻¹, 1.3 km/s, 28 ps, 1.5%; branch 5 at q = (2/19, 1/19, 1/5), ×24, 36 cm⁻¹, 2.3 km/s, 3.8 ps, 1.4%; branch 2 at q = (1/19, 0, 0), ×6, 8 cm⁻¹, 1.7 km/s, 18 ps, 1.4%. The modes nearest Γ also stand for the longer waves that the mesh misses, so their shares, and those of the lowest frequencies, depend on the mesh. The four-phonon rates are sampled at random, so the lifetime and share of a mode that is scattered mostly that way can be far off.", "It would be 27% higher without four-phonon scattering, the same with one isotope of each element, and 1% lower by relaxation times, which treat every collision as resisting the flow. Tunnelling between modes gives 32% of it, or 0.19 W/(m K), which is left out of the shares of the heat above. Our own correction for the longest sound waves, which phono3py's mesh samples poorly, gives 4% of the conductivity. In grains of 100 nm, whose walls scatter every phonon, it is 0.56 W/(m K), or 95% as much. That includes 0.19 W/(m K) of tunnelling, which was calculated again with the walls' scattering added to the modes' widths. Of the heat in those grains, tunnelling aside, half is carried below 34 cm⁻¹ and nine tenths below 106, and the lowest three branches carry 49%. Tunnelling isn't calculated again for the mean values without four-phonon scattering and with one isotope of each element, but is held at 0.19 W/(m K).", "By the fitted force constants, the lowest optical mode at Γ is 17 cm⁻¹, moving the atoms mostly perpendicular to c, with 71% of its kinetic energy on I (36% on I2 and 35% on I1) and 29% on Ge; and the lowest mode of the waves that double the cell, at A, is 12 cm⁻¹, moving the atoms mostly perpendicular to c, with 74% of its kinetic energy on I (37% on I2 and 37% on I1) and 26% on Ge. Under 40 cm⁻¹ the fit can be off by tens of cm⁻¹, and can hide a weak instability. A mode can be low because its atoms are heavy, so these shares needn't show which atom is held most loosely.", "At 600 K its phonons are strongly damped. Heat then also shifts their frequencies, which is left out, and can change the value by a third or more.", "A separate calculation of its harmonic spectrum, by frozen waves, found no imaginary mode at its own wavevectors."]}, "run_times": {"this_property": ["Drawing of randomly displaced supercells: 1 s on 4 vCPUs (AMD EPYC).", "r²SCAN+rVV10 single point, 34 runs: from 14 s (18 atoms, 6 k-points) to 38 s (18 atoms, 16 k-points) on 4 vCPUs (Intel Xeon), summing to 15 min.", "r²SCAN+rVV10 single point, 94 runs: from 9 s (24 atoms, 12 k-points) to 36 s (30 atoms, 12 k-points) on 16 vCPUs, summing to 25 min.", "r²SCAN DFPT permittivity and Born charges with their ground state (6 atoms, 98 k-points, further k-points of its own for the field's response): 43 s on 4 vCPUs (Intel Xeon).", "phono3py and FourPhonon, phonon Boltzmann transport with three-phonon scattering and randomly sampled four-phonon processes, after a fit of force constants to given forces (6 atoms, 1,805 three-phonon q-points): 2.7 min on 16 vCPUs (Intel Xeon).", "Together these used 8.3 vCPU-hours."]}}